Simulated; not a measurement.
{"formula": "Cs2KMnF6", "space_group": "I4/mmm", "property": "relaxed structure and ground state", "method": {"name": "PBE+U (U = 3.9 eV on Mn)", "program": "dft", "in_general": "The crystal is relaxed with density functional theory in a plane-wave PAW code, using PBE+U, with spin. That is PBE, a GGA functional, with Dudarev's U of 2.4 eV on V, 2.8 eV on Cr, 3.9 eV on Mn, 3.5 eV on Fe, 3.32 eV on Co, 6.2 eV on Ni, 4.38 eV on Mo and 6.2 eV on W. DFT starts from a learned potential's guess (PET-MAD or PET-OMat) where that lies near the starting structure, and from the starting structure too where the guess goes far. A few collinear magnetic orders are tried wherever a moment survives, and the relaxation keeps the starting symmetry unless such an order, or an order of the orbitals, lowers it. All this is at 0 K, for perfectly ordered crystals, without zero-point energy, spin–orbit coupling or long-range dispersion forces. Each U acts on the metal's d orbitals, made orthogonal to its neighbours' orbitals. The values are those that Wang et al. use (2021, Sci. Rep. 11, 15496), but we refitted V's, Cr's and Fe's to measured enthalpies, since theirs act on other orbitals and are too strong on these. With a U the d electrons can settle in several states. So where a magnetic ion's electrons have a choice of orbitals, or a magnet has little or no gap, the DFT code searches for the lowest state within the cell. Where its orbitals have less symmetry than the crystal, the atoms are free to follow.", "caveats": ["The reference energies of O₂, F₂, Cl₂ and each metal with a U, and most values of U, were fitted to measured formation enthalpies, which may have included this crystal's."]}, "caution": "Some of these results are doubtful; see the notes after them.", "structure": {"cell": {"a": 6.412, "c": 9.546}, "sites": [["Cs", "4d", 0, 0.5, 0.25], ["K", "2a", 0, 0, 0], ["Mn", "2b", 0, 0, 0.5], ["F", "4e", 0, 0, 0.2738], ["F", "8h", 0.2906, 0.2906, 0]], "relaxed_in": "PBE+U (U = 3.9 eV on Mn)", "starting_structure": "a calculated one from the Materials Project", "before_relaxation": {"space_group": "Fm-3m", "cell": {"a": 9.218}, "sites": [["Cs", "8c", 0.25, 0.25, 0.25], ["K", "4a", 0, 0, 0], ["Mn", "4b", 0.5, 0.5, 0.5], ["F", "24e", 0.2842, 0, 0]]}}, "values": {"volume_Å3_per_atom": 19.62, "density_g_per_cm3": 4.01, "formation_energy_eV_per_atom": -3.002, "band_gap_eV": 1.76, "least_direct_gap_eV": 1.78, "magnetic_order": "ferromagnetic", "net_spin_moment_μB_per_formula_unit": 4.0, "largest_atomic_spin_moment_μB": 3.33}, "notes_on_the_results": {"notes": ["Relaxed Cs₂KMnF₆: space group I4/mmm, 10 atoms in the primitive cell, 19.62 Å³ per atom, 4.01 g/cm³", "The crystal began in space group Fm-3m with 10 atoms in the primitive cell, and lost some of that symmetry.", "Neighbours: Cs has 12 F (4 at 3.21 and 8 at 3.31 Å) [distorted CsF₁₂ cuboctahedron]. K has 6 F (2 at 2.61 and 4 at 2.63 Å) [KF₆ octahedron]. Mn has 6 F (4 at 1.90 and 2 at 2.16 Å) [MnF₆ octahedron, uneven bonds]. F1 has 1 Mn at 2.16 Å, 1 K at 2.61 Å and 4 Cs at 3.21 Å. F2 has 1 Mn at 1.90 Å, 1 K at 2.63 Å and 4 Cs at 3.31 Å. The shortest Cs–K distance is 4.00 Å and Cs–Mn 4.00 Å.", "Formation energy: −3.002 eV per atom, from bcc Cs (space group Im-3m), bcc K (space group Im-3m), Mn's fitted energy and F₂'s fitted energy.", "Magnetism: undecided, since the lowest states are too close to rank with confidence. One has opposed spins and no net moment, and the results here are for another, which is ferromagnetic, with a net moment of 4.00 μB per formula unit (μ₀M = 0.238 T). The moments within atomic spheres, whose radii are about 0.4 of each atom's shortest bond and so grow with it, are Mn 3.33, F1 0.05 μB.", "This is the lowest state found from four collinear starts. With the full k-points, and relaxed only where that promised a gain, the best other state, in which the share of Mn–Mn pairs that are opposed is all at 6.41 Å and half at 6.58 Å, lies within 0.1 meV per Mn of it.", "Occupations of the d shells' natural orbitals, out of 1 for each spin, with U = 3.9 eV on Mn: Mn, majority 1.00 × 3, 0.99, 0.37 and minority 0.21, 0.13, 0.08, 0.06 × 2.", "These electrons may settle in several states, and this is the lowest that a search found in this cell. Their orbitals have less symmetry than the starting structure, and the atoms were free to follow. A run that starts from free atoms' orbitals, with high parallel spins, ends instead in a metal. That lies 24 meV per atom above the lowest state that a search of the orbitals finds, with both on a starting guess that a learned potential had relaxed and DFT hadn't.", "Band gap (PBE+U): 1.76 eV, indirect, from the zone-boundary point k = (0.5, 0, 0.5) to the zone-boundary point k = (0.5, 0.5, 0.5). Both edges belong to the majority spin. The least direct gap within one spin is 1.78 eV, at the zone-boundary point k = (0.5, 0.5, 0.5). Here k is in the reciprocal axes of the conventional cell."]}, "run_times": {"this_calculation": ["The learned potential PET-OMat, first guess at the structure, which DFT may not use (10 atoms): 10 s on 4 vCPUs (Intel Xeon).", "PBE+U single point, 6 runs (10 atoms, 4×4×4 k-mesh, spin-polarised): 3 to 5 s each on 4 vCPUs (AMD EPYC), summing to 27 s.", "PBE+U search for the lowest filling of the orbitals, 3 runs (10 atoms, 16 k-points, spin-polarised, light settings): 2 to 29 s each on 4 vCPUs, summing to 37 s.", "PBE+U relaxation, 2 runs (10 atoms, spin-polarised): 10 s (75 k-points, 8 steps) and 16 s (5×5×5 k-mesh, 6 steps) on 4 vCPUs (AMD EPYC).", "PBE+U single point, 11 runs (spin-polarised): from 4 s (10 atoms, 75 k-points) to 16 s (10 atoms, 6×6×6 k-mesh) on 4 vCPUs, summing to 79 s.", "PBE+U single point (20 atoms, 108 k-points, spin-polarised): 8 s on 16 vCPUs (AMD EPYC).", "PBE+U single point with band energies, 3 runs (10 atoms, 6×6×6 k-mesh, spin-polarised): from 9 s (bands at 36 k-points) to 13 s (bands at 60 k-points) on 4 vCPUs (AMD EPYC), summing to 32 s.", "Together these used 16 vCPU-minutes."]}}